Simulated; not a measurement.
{"formula": "SmCu3Mn4O12", "space_group": "Im-3", "property": "Bader charges", "method": {"name": "r²SCAN+U (U = 3 eV on Cu and 1.7 eV on Mn), with Bader's analysis of the density", "program": "our DFT code", "known_error": "In our tests on ten compounds of lanthanides with 4f in the core, our DFT code's charge on the lanthanide was 0.03 to 0.08 e higher than VASP's, and no other element's differed by more."}, "notes": ["A Bader charge is not an oxidation state: in a salt it's usually smaller, and in an alloy it also counts how the atoms share the space.", "Our own script averages the atoms' charges, and gives any maximum of the density on a bond between two like atoms of a non-metal or metalloid to those atoms.", "Electrons between the atoms, as in an electride, count as an atom's unless the density has a maximum there.", "The remaining notes are on the crystal's structure and ground state.", "Sm is calculated as trivalent, with its 4f electrons held in the core, so their moment and levels are left out. Its PAW file is pslibrary's, regenerated with an added f projector that was set by agreement with VASP.", "r²SCAN+U can choose the wrong magnetic order, or give one to a crystal that really has none."], "caution": "The crystal's structure or ground state is in some doubt; see the notes after the results.", "values": {"mean_charges_e": {"Sm": 2.21, "Cu": 1.22, "Mn": 1.97, "O": -1.15}, "mean_basin_volumes_Å3": {"Sm": 13.3, "Cu": 9.4, "Mn": 6.8, "O": 10.4}}, "structure": {"cell": {"a": 7.281}, "sites": [["Sm", "2a", 0, 0, 0], ["Cu", "6b", 0, 0.5, 0.5], ["Mn", "8c", 0.25, 0.25, 0.25], ["O", "24g", 0, 0.1796, 0.2989]], "relaxed_in": "r²SCAN+U (U = 3 eV on Cu and 1.7 eV on Mn)", "starting_structure": "a calculated one from the Materials Project"}, "ground_state": {"method": "r²SCAN+U", "program": "our DFT code", "energy_above_hull_meV_per_atom": 0, "magnetic_order_without_4f_moments": "ferrimagnetic"}, "notes_on_the_results": {"notes": ["The remaining notes are on the crystal's structure and ground state.", "The ground state's Fermi level lies about 0.6 eV above a gap of about 0.3 eV, with 1 electron between them for every 20 atoms.", "The crystal comes out as a metal with its U, which suits insulators: a U favours moments, and an order of charges or orbitals that would open a gap can be missed."]}, "run_times": {"this_property": ["Our DFT code, r²SCAN+U single point with Bader charges (20 atoms, 8×8×8 k-mesh, spin-polarised): 28 s on 16 vCPUs (AMD EPYC)."]}}